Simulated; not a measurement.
{"formula": "Li3FeV(P2O7)2", "space_group": "P1", "property": "relaxed structure and formation energy", "method": {"name": "r²SCAN+U (U = 2.5 eV on Fe and 1 eV on V)", "program": "dft", "known_error": "On oxides and halides with a U in our tests, it missed measured formation enthalpies by 0.03 eV per atom and volumes by 1% on average. Its competing phases and elements may have used any of our builds. Put on one zero, their energies agreed within 0.13 meV per atom in nine of ten, but about one magnetic run in fifty ended in another state."}, "notes": ["A learned potential took the relaxation's first steps, and DFT finished it. No distortion of lower symmetry was looked for, except any that an order of spins or orbitals brings, so the crystal may be unstable against one.", "The hull is built from a list of measured and predicted phases of these elements, in the same method. Most of those were relaxed by a learned potential and then loosely by DFT, which in a few left the potential's cell as it was.", "The energies of the metals with a U, and of O₂, F₂ and Cl₂, each have a shift that is fitted to measured formation enthalpies.", "A label such as Li1 counts that element's sites, in the structure's order.", "The formation energy is relative to bcc Li, Fe's fitted energy, V's fitted energy, black P (measured enthalpies usually start from red P or else from white P, which lies higher) and O₂'s fitted energy.", "Our list of phases has no other structure of this formula, so none was compared.", "In our tests on oxides, the gap in r²SCAN with a U missed measured ones by 0.5 eV on average, and was about as often too wide as too narrow.", "r²SCAN+U can choose the wrong magnetic order, or give one to a crystal that really has none."], "caution": "Some of these results are doubtful; see the notes after them.", "values": {"formation_energy_eV_per_atom": -2.503, "energy_above_hull_meV_per_atom": 10, "band_gap_eV": 1.25, "gap_is_direct": false, "least_direct_gap_eV": 1.77, "density_g_per_cm3": 2.95, "volume_Å3_per_atom": 11.65, "magnetic_order": "ferromagnetic", "kind_of_order_is_decided_in_this_method": false, "net_moment_μB_per_formula_unit": 6.0, "dimensions_of_bonding": 3, "is_polar": true, "nearest_neighbours_Å": {"P–O": 1.5, "Li–O": 1.89, "V–O": 1.97, "Fe–O": 1.99}, "neighbours": {"Li1": "4 O at 1.91 to 2.04 Å [LiO₄, with angles of 83 to 167°]", "Li2 and Li3": "4 O at 1.89 to 2.10 Å [LiO₄, with angles of 72 to 169°]", "Fe": "6 O at 1.99 to 2.25 Å [FeO₆ octahedron, uneven bonds, angles 76 to 100°]", "V": "6 O at 1.97 to 2.08 Å [VO₆ octahedron, angles 81 to 97°]", "P1, P2, P3 and P4": "4 O at 1.50 to 1.61 Å", "O1, O3 and O9": "1 P at 1.50 to 1.53 Å, 1 Li at 1.89 to 1.98 Å and 1 Fe at 2.10 to 2.17 Å", "O2, O4, O10, O13 and O14": "1 P at 1.53 Å, 1 V at 1.97 to 2.08 Å and 1 Li at 1.96 to 2.05 Å", "O5 and O8": "2 P at 1.60 to 1.61 Å (131 to 134° apart)", "O6 and O11": "1 P at 1.53 Å, 2 Li at 1.98 to 2.10 Å and 1 Fe at 2.21 to 2.25 Å", "O7": "1 P at 1.50 Å and 1 V at 2.02 Å (P–O–V 132°)", "O12": "1 P at 1.50 Å and 1 Fe at 1.99 Å (P–O–Fe 138°)"}, "shortest_distances_of_other_pairs_Å": {"Li–Fe": 2.83, "Li–V": 2.89, "Li–Li": 3.12}, "lowest_mixture_of_other_formulas": [{"formula": "LiVP2O7", "space_group": "P2_1", "share_of_atoms": 0.478, "formation_energy_eV_per_atom": -2.587, "structure_is_from": "the Materials Project"}, {"formula": "Li2Fe3(P2O7)2", "space_group": "P2_1/c", "share_of_atoms": 0.333, "formation_energy_eV_per_atom": -2.342, "structure_is_from": "the Materials Project"}, {"formula": "Li4P2O7", "space_group": "P2_1/c", "share_of_atoms": 0.188, "formation_energy_eV_per_atom": -2.622, "structure_is_from": "the Materials Project"}], "energy_above_that_mixture_meV_per_atom": 10}, "structure": {"cell": {"a": 4.939, "b": 7.006, "c": 8.183, "alpha": 90.21, "beta": 90.53, "gamma": 108.82}, "sites": [["Li", "1a", 0, 0, 0], ["Li", "1a", 0.1211, 0.4341, 0.6909], ["Li", "1a", 0.6625, 0.6811, 0.4983], ["Fe", "1a", 0.6359, 0.6136, 0.8681], ["V", "1a", 0.0488, 0.0623, 0.3496], ["P", "1a", 0.0528, 0.4189, 0.0704], ["P", "1a", 0.2349, 0.8649, 0.6727], ["P", "1a", 0.4326, 0.8156, 0.1747], ["P", "1a", 0.633, 0.2516, 0.558], ["O", "1a", 0.0408, 0.843, 0.8169], ["O", "1a", 0.0701, 0.8575, 0.5119], ["O", "1a", 0.2122, 0.4093, 0.9133], ["O", "1a", 0.2067, 0.9217, 0.1802], ["O", "1a", 0.2645, 0.5791, 0.1948], ["O", "1a", 0.3947, 0.711, 0.6675], ["O", "1a", 0.4456, 0.2434, 0.4111], ["O", "1a", 0.4669, 0.0853, 0.6888], ["O", "1a", 0.5876, 0.847, 0.0138], ["O", "1a", 0.635, 0.863, 0.3223], ["O", "1a", 0.7119, 0.4522, 0.6498], ["O", "1a", 0.7916, 0.4797, 0.0418], ["O", "1a", 0.9169, 0.2149, 0.5235], ["O", "1a", 0.9868, 0.2197, 0.1615]], "relaxed_in": "r²SCAN+U (U = 2.5 eV on Fe and 1 eV on V)", "before_relaxation": {"source": "a calculated one from the Materials Project", "space_group": "P1", "cell": {"a": 5.001, "b": 7.092, "c": 8.36, "alpha": 90.48, "beta": 90.2, "gamma": 109.08}, "sites": [["Li", "1a", 0, 0, 0], ["Li", "1a", 0.1012, 0.4301, 0.6931], ["Li", "1a", 0.6474, 0.6779, 0.4988], ["Fe", "1a", 0.6225, 0.61, 0.8675], ["V", "1a", 0.0374, 0.0599, 0.349], ["P", "1a", 0.0436, 0.4172, 0.0693], ["P", "1a", 0.2163, 0.859, 0.6708], ["P", "1a", 0.4278, 0.8141, 0.1725], ["P", "1a", 0.6135, 0.2466, 0.5606], ["O", "1a", 0.023, 0.8365, 0.8143], ["O", "1a", 0.0549, 0.852, 0.5123], ["O", "1a", 0.2065, 0.41, 0.9139], ["O", "1a", 0.2113, 0.9261, 0.1801], ["O", "1a", 0.2545, 0.5794, 0.1927], ["O", "1a", 0.3771, 0.7073, 0.6655], ["O", "1a", 0.4254, 0.2406, 0.4163], ["O", "1a", 0.4464, 0.0805, 0.6891], ["O", "1a", 0.5836, 0.8444, 0.0139], ["O", "1a", 0.6318, 0.8593, 0.318], ["O", "1a", 0.692, 0.4463, 0.6521], ["O", "1a", 0.7829, 0.4752, 0.0411], ["O", "1a", 0.8941, 0.2101, 0.5235], ["O", "1a", 0.9835, 0.2197, 0.1589]]}}, "notes_on_the_results": {"notes": ["The lowest orders that were compared lie within 1 meV per magnetic atom of each other, so in this method the crystal would order only below about 10 K, if at all, unless other pairs of spins couple more strongly.", "Through its 4 O, Li1 shares edges with 1 Fe and 1 V, and corners with 4 P. Through its 4 O, Li2 shares edges with 1 Fe and 1 P, and corners with 2 Li (Li–O–Li 104 to 119°), 1 Fe, 1 V and 2 P. Through its 4 O, Li3 shares edges with 1 Fe and 1 V, and corners with 2 Li (Li–O–Li 104 to 119°) and 4 P. Through its 6 O, Fe shares edges with 3 Li, and corners with 1 Li and 6 P. Through its 6 O, V shares edges with 2 Li, and corners with 1 Li and 6 P. Through its 4 O, each P shares an edge with 0 to 1 Li, and corners with 1 to 4 Li, 1 to 2 Fe, 1 to 2 V and 1 P (P–O–P 131 to 134°).", "The magnetic order is undecided, since the lowest states are too close to rank with confidence.", "Occupations of the d shells' natural orbitals, out of 1 for each spin, with U = 2.5 eV on Fe and 1 eV on V: Fe, majority 1.00 × 3, 0.99 × 2 and minority 0.99, 0.10, 0.07, 0.03 × 2; V, majority 0.99 × 2, 0.24, 0.20, 0.13 and minority 0.20, 0.18, 0.09, 0.06 × 2.", "The electrons with a U may settle in several states, and this is the lowest that a search found in this cell.", "The band gap runs from the top of the valence bands at Γ in the minority spin to the bottom of the conduction bands at the zone-boundary point k = (0.5, −0.5, 0) in the other. The least direct gap within one spin lies at the zone-boundary point k = (0.5, 0, −0.5). Here k is in the reciprocal axes of the conventional cell."]}, "run_times": {"relaxation_and_ground_state": ["The learned potential PET-OMat, first guess at the structure, which DFT may not use (23 atoms): 11 s on 4 vCPUs (AMD EPYC).", "r²SCAN+U single point, 28 runs (spin-polarised): from 6 s (23 atoms, 24 k-points, light settings) to 4.6 min (46 atoms, 96 k-points) on 16 vCPUs, summing to 21 min.", "r²SCAN+U single point (23 atoms, 48 k-points, light settings): 42 s on 4 vCPUs (Intel Xeon).", "r²SCAN+U search for the lowest filling of the orbitals, 2 runs (23 atoms, 12 k-points, spin-polarised, light settings): 57 s to 2.5 min each on 4 vCPUs (Intel Xeon).", "r²SCAN+U relaxation (23 atoms, 48 k-points, spin-polarised, 8 steps): 59 s on 16 vCPUs (Intel Xeon).", "r²SCAN+U single point with band energies, 2 runs (23 atoms, 192 k-points, spin-polarised): 1.7 min (bands at 96 k-points) and 3.3 min (bands at 154 k-points) on 16 vCPUs (Intel Xeon).", "Together these used 7.4 vCPU-hours."]}}